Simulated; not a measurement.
{"formula": "RuNb3S6", "space_group": "P6_322", "property": "orbital make-up of the electronic states", "method": {"name": "r²SCAN, with Löwdin's projections of the states", "program": "our DFT code", "known_error": "In our tests on 61 crystals, our DFT code and VASP agreed within 0.05 eV on a centre and 1 point on a share nine times in ten, but another choice of orbitals often changes a share by 10 to 60% of itself, and typically moves a centre by 0.1 eV, or by 0.3 for an early metal's d and 0.7 for a metal's p."}, "notes": ["Our DFT code projects the states on free atoms' orbitals, made orthogonal by Löwdin's method, and our own script averages over energy, so counts and shares are approximate.", "A shell's centre is the mean energy of the middle 80% of its filled states, over all its element's atoms, and its marks are the means around their 10% and 90% points. Its count includes its share of the bonds, so a formally empty shell has one too.", "Energies are from the Fermi level, and states are counted down to −12 eV, or −17 for Nb 4d and S 3p. A shell may have gaps between its marks, so its centre is a mean and needn't be a level. Weight in a distant band can pull a mark far out, and the centre too.", "Densities of states are of both spins, and are converged to about 5%, except beside narrow peaks and in dips. Those at the Fermi level are averaged over about 0.1 eV, so beside a steep edge they take in its tail.", "The rest of the states lies in shells that aren't named, such as most elements' outer s, or in no orbital, as between the atoms. Most metals' empty p shells aren't projected on, so their neighbours' counts and shares take in part of that weight."], "caution": "The crystal's structure or ground state is in some doubt; see the notes after the results.", "values": {"filled_shells": {"Ru 4d": {"electrons_per_atom": 7.0, "centre_eV": -2.99, "lower_mark_eV": -6.2, "upper_mark_eV": -1.0}, "Nb 4d": {"electrons_per_atom": 4.2, "centre_eV": null, "lower_mark_eV": null, "upper_mark_eV": -0.9}, "S 3p": {"electrons_per_atom": 4.4, "centre_eV": -4.6, "lower_mark_eV": -6.6, "upper_mark_eV": -2.3}}, "states_at_the_fermi_level_per_eV_per_atom": 0.26, "mean_states_per_eV_per_atom_in_ranges_from_the_fermi_level": {"−1.5 to 0 eV": 0.43, "−0.3 to 0 eV": 0.3, "0 to 0.3 eV": 0.33, "0 to 1.5 eV": 0.33}, "shares_at_the_fermi_level_percent": {"Nb 4d": 39, "Ru 4d": 29, "S 3p": 25, "the rest": 7}, "states_at_the_fermi_level_per_eV_per_atom_of_its_element": {"Ru 4d": 0.74, "Nb 4d": 0.33, "S 3p": 0.11}}, "structure": {"cell": {"a": 5.789, "c": 11.918}, "sites": [["Ru", "2c", "1/3", "2/3", 0.25], ["Nb", "2a", 0, 0, 0], ["Nb", "4f", "1/3", "2/3", 0.5029], ["S", "12i", 0.002, 0.3342, 0.3688]], "relaxed_in": "r²SCAN", "starting_structure": "a calculated one from the Open Quantum Materials Database"}, "ground_state": {"method": "r²SCAN", "program": "our DFT code", "energy_above_hull_meV_per_atom": 0, "magnetic_order": "antiferromagnetic"}, "notes_on_the_results": {"notes": ["Part of Nb 4d lies far down, among the s bands, which pull its lower mark down to −9.7 eV, and can pull its centre too, which comes out at −3.62 eV, so neither is given as a value.", "Within 1.5 eV of the Fermi level the density of states, per eV and atom and averaged over about 0.1 eV, is highest (1.24) at the lower end of that range. Within 1.5 eV of the Fermi level it is lowest (0.11) at −0.40 eV.", "The remaining notes are on the crystal's structure and ground state.", "Only some starts reach its moments, and DFT often gives such a metal moments that the real one lacks, so this one's may not be real."]}, "run_times": {"this_property": ["Our DFT code, r²SCAN single point with density of states (20 atoms, 147 k-points, 1,014-point k-mesh for the density of states, spin-polarised): 2.3 min on 16 vCPUs (AMD EPYC)."]}}